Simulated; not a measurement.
{"formula": "CaPtCuGa2", "space_group": "I-4m2", "property": "relaxed structure and formation energy", "method": {"name": "r²SCAN", "program": "our DFT code", "known_error": "On alloys and other crystals with few anions or none in our tests, it missed measured formation enthalpies by 0.05 eV per atom and volumes by 1.5% on average. Its competing phases and elements may have used any of our builds. Put on one zero, their energies agreed within 0.13 meV per atom in nine of ten, but about one magnetic run in fifty ended in another state."}, "notes": ["A learned potential took the relaxation's first steps, and DFT finished it. No distortion of lower symmetry was looked for, except any that an order of spins or orbitals brings, so the crystal may be unstable against one.", "The values with spin–orbit coupling rest on a further run, with no atom moved. All the others leave it out. In our tests on six compounds, our DFT code and VASP differed by 0.01 eV per atom on average in the coupling's effect on the formation energy.", "The hull is built from a list of measured and predicted phases of these elements, in the same method. Most of those were relaxed by a learned potential and then loosely by DFT, which in a few left the potential's cell as it was.", "In our tests the cohesive energies of 22 transition metals missed by 0.4 eV per atom on average, and a compound carries its elements' errors in proportion.", "The states at the Fermi level are averaged over about 0.1 eV.", "The formation energy is relative to fcc Ca, fcc Pt, fcc Cu and α-Ga.", "Our list of phases has no other structure of this formula, so none was compared."], "structure": {"cell": {"a": 4.19, "c": 10.368}, "sites": [["Ca", "2a", 0, 0, 0], ["Pt", "2c", 0, 0.5, 0.25], ["Cu", "2d", 0, 0.5, 0.75], ["Ga", "4e", 0, 0, 0.377]], "relaxed_in": "r²SCAN", "before_relaxation": {"source": "a calculated one from the Alexandria database", "space_group": "I-4m2", "cell": {"a": 4.25, "c": 10.424}, "sites": [["Ca", "2a", 0, 0, 0], ["Pt", "2c", 0, 0.5, 0.25], ["Cu", "2d", 0, 0.5, 0.75], ["Ga", "4e", 0, 0, 0.3765]]}}, "values": {"formation_energy_eV_per_atom": -0.612, "energy_above_hull_meV_per_atom": 70, "cohesive_energy_eV_per_atom": 4.08, "band_gap_eV": 0.0, "states_at_fermi_level_per_eV_per_atom": 0.46, "unenhanced_sommerfeld_coefficient_mJ_per_K2_per_mol_of_atoms": 1.08, "density_g_per_cm3": 8.0, "volume_Å3_per_atom": 18.2, "magnetic_order": "none", "formation_energy_with_spin_orbit_eV_per_atom": -0.602, "band_gap_with_spin_orbit_eV": 0.0, "states_at_fermi_level_with_spin_orbit_per_eV_per_atom": 0.46, "dimensions_of_bonding": 3, "is_polar": false, "nearest_neighbours_Å": {"Cu–Ga": 2.47, "Pt–Ga": 2.47, "Ca–Ga": 3.23}, "neighbours": {"Ca": "8 Ga at 3.23 Å, 4 Pt at 3.33 Å and 4 Cu at 3.33 Å", "Pt": "4 Ga at 2.47 Å, 4 Cu at 2.96 Å and 4 Ca at 3.33 Å [distorted cuboctahedron]", "Cu": "4 Ga at 2.47 Å, 4 Pt at 2.96 Å and 4 Ca at 3.33 Å [distorted cuboctahedron]", "Ga": "2 Pt at 2.47 Å, 2 Cu at 2.47 Å, 1 Ga at 2.55 Å and 4 Ca at 3.23 Å"}, "lowest_mixture_of_other_formulas": [{"formula": "CaPtGa2", "space_group": "Cmcm", "share_of_atoms": 0.64, "formation_energy_eV_per_atom": -0.853, "structure_is_by_analogy": true}, {"formula": "Cu5Ga", "space_group": "P-62m", "share_of_atoms": 0.24, "formation_energy_eV_per_atom": -0.075, "structure_is_by_analogy": true}, {"formula": "CaPtGa", "space_group": "Pnma", "share_of_atoms": 0.12, "formation_energy_eV_per_atom": -0.989, "structure_is_from": "the Materials Project"}], "energy_above_that_mixture_meV_per_atom": 70}, "notes_on_the_results": {"notes": ["No lower state came from starting with parallel or opposed spins."]}, "run_times": {"relaxation_and_ground_state": ["The learned potential PET-MAD, first guess at the structure, which DFT may not use (5 atoms): 7 s on 4 vCPUs (Intel Xeon).", "Our DFT code, r²SCAN single point, 11 runs: from 6 s (5 atoms, 400 k-points, light settings) to 32 s (10 atoms, 216 k-points, spin-polarised, light settings) on 4 vCPUs, summing to 2.3 min.", "Our DFT code, r²SCAN single point (10 atoms, 256 k-points, spin-polarised, light settings): 14 s on 16 vCPUs (Intel Xeon).", "Our DFT code, r²SCAN relaxation, 2 runs (5 atoms): 20 s (400 k-points, 6 steps) and 31 s (972 k-points, 7 steps) on 4 vCPUs (Intel Xeon).", "Our DFT code, r²SCAN single point with band energies (5 atoms, 512 k-points, bands at 210 k-points): 44 s on 4 vCPUs (AMD EPYC).", "Our DFT code, r²SCAN single point with density of states (5 atoms, 243 k-points, 1,944-point k-mesh for the density of states): 13 s on 4 vCPUs (Intel Xeon).", "Our DFT code, r²SCAN+SOC single point with density of states (5 atoms, 243 k-points, 1,944-point k-mesh for the density of states): 26 s on 16 vCPUs (Intel Xeon).", "Together these used 27 vCPU-minutes."]}}